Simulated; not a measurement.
{"formula": "AgZnF3", "space_group": "Pm-3m", "property": "electronic permittivity and Born charges", "method": {"name": "HSE06 perturbation theory, with the ions held, on the structure from r²SCAN", "program": "dft", "known_error": "In our tests of HSE06 on 19 crystals without moments, the electronic permittivity was typically 2% from the measured one, and at worst 35% too low."}, "notes": ["The indices and the reflectance, at normal incidence, hold well below the gap and above the vibrations, and the polarisability is by Clausius and Mossotti's relation.", "Tensors have x along a and y in the plane of a and b, and a Born tensor is that of the atom at its site's listed position, with a row for each direction of the field.", "The structure's stability wasn't tested in HSE06.", "The remaining notes are on the crystal's structure and ground state.", "A real form can lie above another if it is made at high pressure or temperature. DFT can also misrank two forms, as r²SCAN puts rutile above anatase, and hcp Co above bcc.", "r²SCAN puts Cu's and Ag's filled d levels too high, so such a compound's gap is typically 1 to 2 eV too narrow, and can close."], "values": {"electronic_permittivity": 2.64, "refractive_index": 1.62, "principal_refractive_indices": [1.625, 1.625, 1.625], "birefringence": 0.0, "reflectance_below_the_gap": 0.057, "electronic_polarisability_Å3_per_formula_unit": 5.34, "electronic_permittivity_tensor": [[2.64, 0, 0], [0, 2.64, 0], [0, 0, 2.64]], "born_charges_e": [{"site": "Ag", "mean": 1.45}, {"site": "Zn", "mean": 2.33}, {"site": "F", "mean": -1.26, "tensor": [[-1.61, 0, 0], [0, -1.08, 0], [0, 0, -1.08]]}]}, "structure": {"cell": {"a": 3.984}, "sites": [["Ag", "1a", 0, 0, 0], ["Zn", "1b", 0.5, 0.5, 0.5], ["F", "3c", 0, 0.5, 0.5]], "relaxed_in": "r²SCAN", "starting_structure": "a calculated one from the Materials Project"}, "ground_state": {"method": "r²SCAN", "program": "dft", "energy_above_hull_meV_per_atom": 33, "magnetic_order": "none"}, "notes_on_the_results": {"notes": ["The remaining notes are on the crystal's structure and ground state.", "The crystal lies 33 meV per atom above another structure of this formula, one built by analogy in space group R-3c."]}, "run_times": {"this_property": ["HSE06 single point (5 atoms, 5×5×5 k-mesh): 7 s on 16 vCPUs (AMD EPYC).", "HSE06 DFPT permittivity and Born charges with their ground state (5 atoms, 5×5×5 k-mesh, 6×6×6 k-mesh for the field's response in a reduced basis, 10×10×10 k-mesh for the sum of the electric susceptibility, 3×3×3 k-mesh for the exact exchange in that response): 60 s on 16 vCPUs (AMD EPYC).", "Together these used 18 vCPU-minutes."]}}